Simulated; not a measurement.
{"step": "Si2H6* → SiH3SiH2* + H*", "covered_by": "PF3*, 5 in the cell, or 4.3 a nm²", "face": "CoSi(100)", "about": "Part of a network of reactions for the thermal atomic layer deposition of CoSi on itself. The slab was cut from the crystal at rev-vdW-DF2's lattice (a = 4.419 Å), and is 7.5 Å thick, with its lowest 50% of atoms held and Co and Si outermost. In rev-vdW-DF2 it had the lowest surface energy, by only 1 to 3%, of 29 endings of 6 low-index faces that aren't polar, each in its smallest cell, at chemical potentials midway between those of the film's equilibria with its two neighbouring solids. In rev-vdW-DF2's tests of this slab with Cl, CO and an adatom, a finer k-mesh than the energies' moved an energy of adsorption by up to 0.008 eV (0.5%), a wider cell (where the site was the same) by 0.005 eV (0.3%), and more held layers by 0.01 eV (0.7%), where the percentages are of those energies' mean size. The clean slab has no moment in rev-vdW-DF2, but r²SCAN+rVV10 has a magnetic state that is 20 meV an atom lower, which isn't used.", "method": "Plane-wave PAW DFT in our DFT code. rev-vdW-DF2 made the structures and vibrations, from starts that learned potentials proposed, and r²SCAN+rVV10, optB88-vdW and RPBE are single points on those structures. optB88-vdW is close kin to rev-vdW-DF2, so their agreement shows little. RPBE has no dispersion, so it binds large fragments too weakly, to the slab and to each other. A star marks what is adsorbed. Energies are electronic, with no zero-point energy unless they say so. PET-MAD ran with D3 dispersion. The slab is Co48Si48, with its lowest 48 atoms held, in a cell of 1.17 nm² by 25 Å, with a dipole correction. Its k-mesh is 2×2 shifted for structures and 3×3 for energies, which are extrapolated from a Gaussian smearing of 0.2 eV. Each energy had a search for lower electronic states. rev-vdW-DF2's also tested for a magnet, and the other methods have spin only where it found one. In a bond or a structure the slab's atoms are marked (s) and the layer's (l), and z is from the slab's highest atom under the layer alone. Atoms count as bonded within 1.22 times the sum of their covalent radii plus 0.1 Å, and hollows of different stacking aren't told apart. Wavenumbers are with the slab held still, so by the reduced mass the stretch of a bond to one of its atoms is too low, by up to about half where that atom is much the lighter. The layer is held still too, so the stretch of a heavy atom's bond to one of its light atoms can be several times too low. The layer's copies are spectators, and whatever the equation names is added to them. Every structure has that same count, which stay whole on the slab but are arranged anew, and its energy is taken against the layer alone, as its own search arranged it, which needn't be the lowest way. What is added can squeeze the spectators into the rest of a small cell, which can cost more than on a wide face at this coverage. Only a metal atom that is added, bare or in a complex, may bond to spectators, and not if one of its ligands is their like. Any other bond to one counts as another species, and so as another step. Whether such a layer would form, or last at a process's temperature, isn't tested here. Each reactant and product is at its lowest found, in a cell of its own with the whole layer. But Si2H6* was sought by landing the free molecule, so a lower form may lie behind a barrier. A path may pass through such a form, and the values still count from the given one.", "the_layer_alone_in_rev-vdW-DF2": {"copies_by_their_bonds": {"P to 1 Co": 5}}, "search": "The learned potential PET-MAD began 18 scans and 40 guesses with the bonds half made, tried tops in 64 further arrangements of the spectators, and refined the lowest. DFT tried 3 of its lowest paths, and a lower one may exist. Moves between sites, of the spectators too, are taken to be faster than the step.", "known_errors": ["Against 15 barriers of small molecules on Ru, Rh, Ir and NiAl, derived from measurements (three are those of functionals that match molecular beams, one of them RPBE), the mean absolute error was 0.41 eV (46% of the mean size) in rev-vdW-DF2, 0.50 (55%) in r²SCAN+rVV10, 0.35 (39%) in optB88-vdW and 0.16 (18%) in RPBE. On average rev-vdW-DF2 put the 7 from the gas 0.56 eV (77%) too low, the 5 splittings on the surface 0.29 eV (31%) too low and the 3 recombinations 0.28 eV (22%) too high. In rev-vdW-DF2, 29 differences between them of over 0.2 eV (0.87 on average) were 58% off, and 86% had the right sign. So rev-vdW-DF2 missed our pass mark (0.2 eV and 25%, with differences under 50% off and 85% right in sign). RPBE met it. Trends between faces are barely tested. No measured case had a halogen, a precursor or a large ligand, or was on Mo or a silicide.", "That check is of clean faces. Among spectators only two values were checked, water's binding among O on Ru and CO's barrier to burning among O on Rh (with 0.44 of a layer, against the measured 0.5), and the mean absolute error was 0.18 eV (20% of the mean size) in rev-vdW-DF2, 0.33 (37%) in r²SCAN+rVV10, 0.18 (21%) in optB88-vdW and 0.27 (30%) in RPBE. These are too few for a pass.", "A lower arrangement may exist. A fragment that is no step's reactant has seldom had such a start.", "Of 161 random states and tops on covered faces, a search twice as long from another seed found one lower by over 0.1 eV for 29 (18%), by 1.12 eV at most, and only a higher one for 25. It found one for 1 of the 2 that had none.", "In 14 random cases with no spin in the narrower cells, VASP's r²SCAN+rVV10 gave the saddles' heights over their two ends within 0.008 eV of this program's on average (1.0% of their mean size), and 0.04 eV at worst."], "outcome": "The top is a saddle that was converged on DFT's forces, with a negative curvature along its mode. DFT relaxations from its two sides gave the structures before and after it. Those could stop at 0.05 eV/Å, so either may be a shelf and no true minimum.", "top_above_the_reactants_eV": {"covered": {"rev-vdW-DF2": 0.16, "r²SCAN+rVV10": 0.11, "optB88-vdW": 0.24, "RPBE": 0.27, "range": "0.16 eV, 82% of their mean size (0.13 eV without RPBE)"}, "clean": {"rev-vdW-DF2": 0.2, "r²SCAN+rVV10": 0.21, "optB88-vdW": 0.23, "RPBE": 0.24}}, "top_above_the_free_molecule_eV": {"covered": {"rev-vdW-DF2": -0.96, "r²SCAN+rVV10": -1.19, "optB88-vdW": -0.94, "RPBE": 0.3, "range": "1.49 eV, 176% of their mean size (0.25 eV without RPBE)", "signs": "differ, but only by RPBE's"}, "clean": {"rev-vdW-DF2": -2.06, "r²SCAN+rVV10": -2.46, "optB88-vdW": -1.82, "RPBE": -1.09}}, "top_above_the_products_eV": {"covered": {"rev-vdW-DF2": 0.14, "r²SCAN+rVV10": 0.26, "optB88-vdW": 0.03, "RPBE": 0.0, "range": "0.26 eV, 242% of their mean size (0.23 eV without RPBE)"}, "clean": {"rev-vdW-DF2": 0.71, "r²SCAN+rVV10": 0.75, "optB88-vdW": 0.62, "RPBE": 0.65}}, "reaction_energy_eV": {"covered": {"rev-vdW-DF2": 0.02, "r²SCAN+rVV10": -0.15, "optB88-vdW": 0.2, "RPBE": 0.27, "range": "0.42 eV, 263% of their mean size (0.35 eV without RPBE)", "signs": "differ"}, "clean": {"rev-vdW-DF2": -0.5, "r²SCAN+rVV10": -0.54, "optB88-vdW": -0.39, "RPBE": -0.41}}, "rise_of_the_top_from_the_clean_face_eV": {"rev-vdW-DF2": 1.09, "r²SCAN+rVV10": 1.27, "optB88-vdW": 0.89, "RPBE": 1.39, "range": "0.50 eV, 43% of their mean size (0.38 eV without RPBE)", "signs": "agree"}, "entrance": "PET-MAD pressed the molecule through the layer onto the slab and lifted it off in several ways, and DFT relaxed only the highest point of the lowest one or two, with the height of its centre held and springs that keep its bonds from stretching far, which can raise it. A point whose layer then moved by over 0.8 Å is passed over, so the easiest way in may be lower. It lay 4.6 Å from the slab, and at -0.19 eV against the free molecule in rev-vdW-DF2. So no clear barrier over the gas was seen, but the potential may hide one further in.", "rates": {"about": "By transition-state theory, at kT/h over the highest in free energy of the top and the two sides, with no tunnelling, diffusion or count of equivalent paths. Where two fragments meet, a constant is per site, and is to be multiplied by both coverages. The adsorbate's atoms vibrate harmonically on a rigid slab, with imaginary modes and those under 50 cm⁻¹ raised to that, which understates the entropy of what is loosely bound. They leave out the layer's own vibrations and the entropy of its arrangements.", "°C": [200, 300, 400], "forward": {"rev-vdW-DF2_zero_point_change_to_the_top_eV": -0.07, "rev-vdW-DF2_prefactor_over_the_top_at_300_°C_per_s": "3.8e+12", "log10_rate_constant_per_s": {"rev-vdW-DF2": [11.6, 11.8, 11.9], "r²SCAN+rVV10": [12.1, 12.2, 12.3], "optB88-vdW": [10.6, 10.9, 11.2], "RPBE": [9.9, 10.4, 10.7], "range": [2.2, 1.8, 1.6], "range_without_RPBE": [1.5, 1.3, 1.1]}}, "backward": {"rev-vdW-DF2_zero_point_change_to_the_top_eV": -0.02, "rev-vdW-DF2_prefactor_over_the_top_at_300_°C_per_s": "2.3e+13", "log10_rate_constant_per_s": {"rev-vdW-DF2": [12.0, 12.3, 12.5], "r²SCAN+rVV10": [10.7, 11.2, 11.6], "optB88-vdW": [13.0, 13.1, 13.1], "RPBE": [13.0, 13.1, 13.1], "range": [2.3, 1.9, 1.5], "range_without_RPBE": [2.3, 1.9, 1.5]}}, "from_the_gas": {"about": "Of an ideal gas that is trapped at every collision, and then either leaves or takes this step, on 15 sites a nm². It assumes a free way to where the path begins, which may be a ready hole in the layer, so the real chance may be orders of magnitude lower.", "collisions_per_site_and_s_at_10_Pa": [10000.0, 9300.0, 8600.0], "log10_chance_per_collision_if_the_way_in_is_free": {"rev-vdW-DF2": [0.0, 0.0, 0.0], "r²SCAN+rVV10": [0.0, 0.0, 0.0], "optB88-vdW": [0.0, 0.0, 0.0], "RPBE": [-7.8, -7.1, -6.5], "range": [7.8, 7.1, 6.5], "range_without_RPBE": [0.0, 0.0, 0.0]}}}, "in_rev-vdW-DF2": {"apart": {"Si2H6*": "Si to 1 Co; H to 1 Co", "H*": "H to 1 Co", "SiH3SiH2*": "Si to 2 Co and 2 Si; H to 1 Si; H to 1 Co"}, "along_the_path": {"before": {"eV_against_the_top_on_the_structures_mesh": -0.12, "parting_Si1–H3_Å": 1.7, "bonded": "Si to 1 Co; H to 1 Co"}, "top": {"eV_against_the_top_on_the_structures_mesh": 0.0, "parting_Si1–H3_Å": 2.27, "bonded": "Si to 1 Co and 1 Si; H to 1 Co"}, "after": {"eV_against_the_top_on_the_structures_mesh": -0.03, "parting_Si1–H3_Å": 2.59, "bonded": "Si to 1 Co and 1 Si; H to 2 Co"}}, "at_the_top": {"bonds_to_the_slab_Å": {"Si1–Co(s)": [2.27], "Si1–Si(s)": [2.77], "H3–Co(s)": [1.53]}, "own_bonds_Å": {"Si1–H2": 1.54, "Si1–H4": 1.49, "Si1–Si5": 2.36, "Si5–H6": 1.49, "Si5–H7": 1.49, "Si5–H8": 1.49}, "bader_charge_e": 0.07, "bader_charges_e": {"Si1": 1.34, "H2": -0.62, "H3": -0.16, "H4": -0.62, "Si5": 2.03, "H6": -0.64, "H7": -0.63, "H8": -0.63}, "work_function_eV": {"the_layer_alone": 5.52, "with_it": 5.42}, "wavenumbers_cm-1": "375i 79 88 116 163 190 247 383 415 464 483 542 663 702 840 907 917 923 1779 1865 2153 2161 2165 2211", "to_the_nearest_spectators_Å": ["H4–F(l) 2.55", "H2–F(l) 2.72", "Si5–F(l) 3.04"], "structure_Å": "Si1 0.00 0.00 2.08; H2 -1.52 0.25 2.18; H3 1.79 -0.40 0.74; H4 0.55 1.36 2.37; Si5 0.53 -1.26 4.01; H6 -0.54 -1.03 5.03; H7 1.82 -0.71 4.52; H8 0.68 -2.72 3.76; Si(s) -1.71 0.50 -0.04; Co(s) 0.50 -0.52 -0.07; F(l) 2.27 3.17 2.87; F(l) -4.14 -0.32 2.65; F(l) -2.02 -2.40 2.82"}}, "doubts": ["Some of these results are doubtful; see the notes after them."], "notes_on_the_results": {"doubts": ["In rev-vdW-DF2 1 of 3 starts of Si2H6* on the clean face didn't stay as they were. The lowest of those became SiH3SiH2* + H*, 0.05 eV above the given state, which may be short-lived.", "On PET-MAD 16 of 40 starts of Si2H6* on the clean face broke up, so it may split as it lands. Its state is only the lowest that stayed whole."]}, "run_times": ["a search for a fragment's layers with the learned potential PET-MAD (132 atoms): 3,594 s on 16 vCPUs (AMD EPYC).", "anneals by molecular dynamics, and relaxations with a learned potential, and not DFT (116 atoms): 90 s on one shared H100.", "relaxations with a learned potential, and not DFT (116 atoms): 2 s on one shared H100.", "rev-vdW-DF2 relaxation of a slab in our DFT code, 4 runs (116 atoms): 132 to 266 s each on 16 vCPUs (AMD EPYC).", "rev-vdW-DF2 single point on a slab in our DFT code, with a search for lower electronic states, 3 runs (116 to 124 atoms): 25 to 815 s each on 16 vCPUs (AMD EPYC).", "a search for a fragment's poses with the learned potential PET-MAD (104 atoms): 581 s on 16 vCPUs (AMD EPYC).", "a search for a step's saddles with the learned potential PET-MAD, 2 runs (104 to 124 atoms): 1,272 to 1,667 s each on 16 vCPUs (AMD EPYC, Intel Xeon).", "a search for a fragment's poses among spectators with the learned potential PET-MAD (124 atoms): 1,159 s on 16 vCPUs (AMD EPYC).", "rev-vdW-DF2 search for a saddle and its ends in our DFT code, with the learned potential PET-MAD choosing the steps (124 atoms): 3,144 s on 16 vCPUs (Intel Xeon).", "r²SCAN+rVV10 single point on a slab in our DFT code, with a search for lower electronic states, 2 runs (116 to 124 atoms): 244 to 342 s each on 16 vCPUs (AMD EPYC, Intel Xeon).", "optB88-vdW single point on a slab in our DFT code, with a search for lower electronic states, 2 runs (116 to 124 atoms): 61 to 99 s each on 16 vCPUs (AMD EPYC).", "RPBE single point on a slab in our DFT code, with a search for lower electronic states, 2 runs (116 to 124 atoms): 42 to 47 s each on 16 vCPUs (AMD EPYC).", "rev-vdW-DF2 force constants of an adsorbate by finite differences in our DFT code, 2 runs (124 atoms): 909 to 1,081 s each on 16 vCPUs (Intel Xeon)."]}